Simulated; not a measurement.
{"title": "A matched pair for the selective deposition of Ru: Ru(acac)₂(CO)₂, with AcOH as the inhibitor, on Ru(0001) and on SiOCH", "precursor": "Ru(acac)₂(CO)₂ [bis(acetylacetonato)dicarbonylruthenium]", "inhibitor": "AcOH [acetic acid]", "co-reactant": "H₂ [hydrogen]", "series": ["Selective deposition: each precursor, after AcOH [acetic acid], on two surfaces. The first is bare Ru(0001), and the second is methylated amorphous SiO₂ (a model of SiOCH), with 2.8 Si–CH₃ and 1.4 OH per nm²", "Selective deposition: Ru(acac)₂(CO)₂ [bis(acetylacetonato)dicarbonylruthenium], after each inhibitor, on two surfaces. The first is bare Ru(0001), and the second is methylated amorphous SiO₂ (a model of SiOCH), with 2.8 Si–CH₃ and 1.4 OH per nm²"], "method": "Plane-wave PAW DFT, on periodic slabs. Learned potentials quenched any glass and proposed the poses and paths, and r²SCAN+rVV10 refined the lowest, so it gives the structures, bond lengths and charges. The other functionals' energies are single points on those structures, with hybrids only where the slab has a gap. A lower pose or path may exist, and only a few sorts of first reaction were searched. On a layer those were up to three sorts at what is left of the surface, and one attack on the inhibitor.", "known_errors": "Such calculations failed our test of whether they predict a measured selectivity. A kinetic rule, which we fixed beforehand, turned their energies into a call of growth on one surface, on the other, or with no selectivity. It was right for 22 of 50 published cases (44%), where always saying “no selectivity” is right for 25. Of the 25 selective cases it got 6 and had 3 backwards, and it called 9 of the other 25 selective. Where all the functionals agreed it was right for 19 of 38. On 24 further cases it got 11, as does that same guess. This tests the slabs, the energies and that rule together, and says nothing of any one energy's accuracy. The simpler comparisons of rates that are given here weren't tested themselves, and neither they nor the methods' agreement should be read as a forecast of whether or where a film grows. Each surface is one small, ideal patch, which is taken to stay as it is. A rate is that of the most reactive site that was found, however scarce, so a face with few such sites can seem as reactive as one with many. Steps, grain boundaries, dirt, later reactions, the precursor's decomposition in the gas and the growth of nuclei are left out, so a ratio of first steps' rates isn't a film's selectivity. This method's transition states missed our check against measurements: r²SCAN+rVV10 put 18 of 19, mostly of small molecules on silicon and metals, lower against the gas than experiments do, and was off by 0.38 eV on average (76% of their mean size, or 3.7 decades in a rate at 250 °C), and rev-vdW-DF2 by 0.30 eV (59%). A second check judged r²SCAN+rVV10's mean errors by pass marks that we fixed beforehand. Its measurements are mostly of small molecules, and its desorptions mostly of weakly bound ones, near 200 K. The 55 free-energy barriers to desorption from metals were 22% off, mostly too high, which passes, but is no better than guessing one value for all (rev-vdW-DF2 was 30% off, mostly too low, and misses). Without Au and Ag r²SCAN+rVV10's error is 32%, which would miss. The 31 on bare oxides and graphite were 18% off, which passes (rev-vdW-DF2 was 29% off, and misses). The 20 prefactors of desorption were 1.5 decades off, mostly too high, which only just passes, but is no better than guessing one value for all. The 16 free-energy barriers to a first reaction on metals were 26% off, mostly too low, which misses (rev-vdW-DF2 was 26% off, mostly too low, and misses). The 14 free-energy barriers to a layer's decomposition on metals were 51% off, mostly too high, which misses, and is no better than guessing one value for all (rev-vdW-DF2 was 50% off, and misses). The worst was four times too high, in a perfect layer that left its fragments no free site, and 3 more layers gave no value. The 10 chances that a precursor reacts at a collision were 4.2 decades off, too high in 8, which misses, and is no better than guessing one value for all (rev-vdW-DF2 was 4.0 decades off, too high in 8, and misses). About half of those references are our estimates from the dose that saturates a face, whereas the calculation is for its best site. The 12 chances that H₂ or CH₄ reacts at a collision with a metal were 1.6 decades off, too high in 12, which passes (rev-vdW-DF2 was 1.0 decades off, too high in 10, and passes). The 43 full layers' densities were 27% off, which misses. On metals the outcome was right for 42 of 43 molecules that react on heating, and 18 of 27 that leave whole, which misses. Another 5 of its slowest cases hadn't ended. No rate was checked for a precursor of Mo, Ru or Hf, on a native oxide, or for any precursor on a layer. The SiOCH slab may not be in its lowest form. ", "definitions": "Energies are electronic ones, in eV, with no zero-point term. A binding energy, a top and a reaction energy count from the surface and the molecule apart, and are negative where they lie lower. A reaction's top is its highest saddle, or what stands in for one, and its products may lie higher still. Its barrier is that top above the whole molecule's bound state, as it's given. No barrier was searched between that state and the gas or a path's start, so the desorption barrier is taken as the binding's size. A reaction's values are those of the site where its path was followed, and its product may lie lower at another. A table of the fastest reaction's rates takes each method's own fastest at each temperature. But on a layer each reaction's way in from the gas was followed too, and gives the top where it's the harder step. A layer's loss counts from the intact layer, with any co-reactant apart. It's that of one of the better-held molecules, so a weaker one may go sooner, and the last ones later. A method that has no value for it is given r²SCAN+rVV10's in the fates. Those and the uptakes are a freshly dosed layer's, before any co-reactant. A star marks what is bound to the surface, and ·H a molecule or ligand that has taken up a hydrogen.", "rates": {"about": "Rates are by transition-state theory, from each named method's energies on r²SCAN+rVV10's structures, with a value for each temperature. The spread is the range of the methods' logarithms. rev-vdW-DF2 and optB88-vdW are close kin, so their agreement shows little. Gases are ideal, with their translation, rigid rotation, symmetry number and spin. Calculated vibrations are r²SCAN+rVV10's harmonic ones, of the whole molecule and of the surface's light atoms that it engages. A small imaginary one counts as real, and any under 50 cm⁻¹ is raised to that. Estimated vibrations come from a rule of ours, which turns a gas's rigid motions into soft vibrations and is fitted to calculated ones, so their prefactors are only typical ones. On 919 calculated states, most of them outside that fit, it misses the free energy's thermal part by 12% on average (about 13-fold in a rate at 280 °C), and by far more with bulky ligands, so it's shifted to match a like calculated state where there is one. For a bulky precursor that is bonded or reacting on an insulator's layer, that shift instead comes from fits of ours to how tightly its structure is held, made on about 4,000 calculated states. With each face left out in turn, they miss those states' thermal part by 5% on average (about threefold in a rate at 250 °C). They're less sure in the most crowded states, and at a top that is no saddle. On a conductor's layer the same fits are used, and are less sure, since they were made on insulators. They're corrected there by half of their mean miss on the clean face, for that precursor or else for others. Every site is taken to cover 0.2 nm², to match the calculated one, to ignore its neighbours and to trap each molecule that strikes it while it's empty. Desorption follows from that by detailed balance. “At once” marks a constant over kT/h, about 10¹³ s⁻¹, where this theory fails and no spread is given. A reaction's rate is how fast an unreacted site is converted for good, if that were its only reaction. A product can fall back until its by-product leaves, or until a further step uses it up, which is assumed to take a second. Only the time that a site spends unreacted is counted, so a rate can exceed that step's. A layer's group that leaves as a molecule counts as lost only once it's in the gas. An H atom that splits off an arriving molecule on a metal is assumed not to return. The rate includes the wait for a molecule, so it can't exceed the collisions, and methods that all reach that limit may still differ on the barrier. Tunnelling, other conformers and a weakly bound molecule's free gliding are left out, so the spread isn't the whole error. These are single steps on an ideal face, and not rates of growth.", "celsius": [150, 250, 350], "pressures_Pa": {"precursor": 10, "inhibitor": 100, "co-reactant": 100}}, "surfaces": {"Ru(0001)": {"is": "bare Ru(0001)", "work_function_eV": {"r²SCAN+rVV10": 5.14}}, "SiOCH": {"is": "methylated amorphous SiO₂ (a model of SiOCH), with 2.8 Si–CH₃ and 1.4 OH per nm²", "note": "This is one patch of 1.5 nm² of one glass, whose sites differ from each other and from other patches'. It has strained small rings, and hollows about 5 Å deep. Its methyls are all on top, where a real low-k film also has them inside, and often pores.", "slab's_band_edges_from_the_vacuum_eV": {"r²SCAN+rVV10": {"highest_filled": -7.73, "lowest_empty": -1.43}, "HSE06-D3(BJ)": {"highest_filled": -8.57, "lowest_empty": -1.24}}}}, "precursor_on_the_clean_surfaces": {"Ru(0001)": {"cell": "1.57 nm², 100 atoms before the gas, 3×3 k-points and 540 eV", "doubts": ["Some of these results are doubtful; see the notes after them."], "whole_molecule": {"held_by": "5 bonds between its C and the face's Ru, 3 bonds between its Ru and the face's Ru and 4 bonds between its O and the face's Ru", "shortest_distances_Å": {"its C to the face's Ru": 2.04, "its Ru to the face's Ru": 2.56, "its O to the face's Ru": 2.09}, "its_most_stretched_bond": "Ru–O, by 116%", "bader_charge_of_the_bound_molecule_e": -1.45, "binding_energy_eV": {"r²SCAN+rVV10": -4.32, "rev-vdW-DF2": -3.51, "optB88-vdW": -3.38, "spread": "0.94 eV (22%)"}, "vibrations": "calculated", "desorption": {"log10_prefactor_per_second_at_250_C": 20.9, "log10_rate_constant_per_second": {"r²SCAN+rVV10": [-31.3, -21.3, -14.5], "rev-vdW-DF2": [-21.7, -13.5, -8.0], "optB88-vdW": [-20.1, -12.2, -6.9], "spread": [11.2, 9.1, 7.6]}}}, "fastest_reaction_by_r²SCAN+rVV10_at_250_C": {"equation": "Ru(acac)₂(CO)₂ → C₁₂H₁₃O₆Ru* + H*, by C–H scission", "doubts": ["Some of these results are doubtful; see the notes after them."], "sort": "scission of one of its C–H bonds", "lengths_at_its_top_Å": {"C–H, parting": 1.4}, "bader_charge_of_the_gas's_atoms_at_its_end_e": -1.39, "reaction_energy_eV": {"r²SCAN+rVV10": -4.4, "rev-vdW-DF2": -3.51, "optB88-vdW": -3.37, "spread": "1.03 eV (23%)"}, "vibrations": "calculated and estimated", "log10_prefactor_per_second_at_250_C": 12.0, "notes_on_the_results": {"doubts": ["By r²SCAN+rVV10 at 250 °C its H could return within a second, so its rate holds only if that H is carried off.", "Its reaction energy is that of a lower form of the product, to which no way was calculated."]}}, "other_reactions": [{"equation": "Ru(acac)₂(CO)₂ → Ru(acac)₂(CO)* + CO*", "doubts": ["Some of these results are doubtful; see the notes after them."], "r²SCAN+rVV10": {"reaction_energy_eV": -4.27}, "notes_on_the_results": {"doubts": ["At 250 °C its product mostly falls back.", "Its reaction energy is that of a lower form of the product, to which no way was calculated."]}}, {"equation": "Ru(acac)₂(CO)₂ → Ru(acac)(CO)₂* + acac*", "doubts": ["Some of these results are doubtful; see the notes after them."], "r²SCAN+rVV10": {"reaction_energy_eV": -4.32}, "notes_on_the_results": {"doubts": ["At 250 °C its product mostly falls back.", "One of its bonds parts where no saddle was located, so its saddle is that of another stage.", "On its path the molecule comes near its periodic image, so the values include that contact.", "Its reaction energy is that of a lower form of the product, to which no way was calculated."]}}], "notes_on_the_results": {"doubts": ["The bound molecule has a bond far longer than in the gas (Ru–O, by 116%), so it's only loosely called whole. Its binding, and the barriers that count from it, are those of a molecule that has already opened or partly come apart."]}}, "SiOCH": {"cell": "1.45 nm², 109 atoms before the gas, 1×1 k-points and 540 eV", "doubts": ["Some of these results are doubtful; see the notes after them."], "whole_molecule": {"held_by": "1 hydrogen bond between its O and the face's H", "shortest_distances_Å": {"its O to the face's H": 1.87}, "bader_charge_of_the_bound_molecule_e": 0.02, "binding_energy_eV": {"r²SCAN+rVV10": -1.08, "rev-vdW-DF2": -0.96, "optB88-vdW": -1.36, "HSE06-D3(BJ)": -1.18, "ωB97M-V": -1.18, "spread": "0.40 eV (37%)"}, "vibrations": "calculated", "desorption": {"log10_prefactor_per_second_at_250_C": 19.8, "log10_rate_constant_per_second": {"r²SCAN+rVV10": [8.1, 10.4, 11.9], "rev-vdW-DF2": [9.5, 11.5, 12.8], "optB88-vdW": [4.8, 7.7, 9.6], "HSE06-D3(BJ)": [6.9, 9.4, 11.0], "ωB97M-V": [7.0, 9.4, 11.1], "spread": [4.7, 3.8, 3.2]}}}, "fastest_reaction_by_r²SCAN+rVV10_at_250_C": {"equation": "O–H* + Ru(acac)₂(CO)₂ → O–Ru(acac)(CO)₂* + Hacac (one of its paths)", "sort": "exchange of its acac with the face's O–H", "lengths_at_its_top_Å": {"O–H, parting": 1.0, "H–O, forming": 1.51, "Ru–O, forming": 2.65}, "reaction_energy_with_the_by_product_in_the_gas_eV": {"r²SCAN+rVV10": 0.92, "rev-vdW-DF2": 0.84, "optB88-vdW": 0.69, "HSE06-D3(BJ)": 0.62, "ωB97M-V": 0.91, "spread": "0.30 eV (33%)"}, "the_same_with_the_product_settled_to_a_lower_form_which_the_rates_do_not_use_eV": {"r²SCAN+rVV10": 0.8, "rev-vdW-DF2": 0.74, "optB88-vdW": 0.52, "HSE06-D3(BJ)": 0.44, "ωB97M-V": 0.71, "spread": "0.36 eV (45%)"}, "desorption_barrier_of_the_by_product_eV": {"r²SCAN+rVV10": 1.42, "rev-vdW-DF2": 1.21, "optB88-vdW": 1.48, "HSE06-D3(BJ)": 1.22, "ωB97M-V": 1.48, "spread": "0.27 eV (19%)"}, "vibrations": "calculated", "log10_prefactor_per_second_at_250_C": 12.7}, "other_reactions": [{"equation": "O–H* + Ru(acac)₂(CO)₂ → O–Ru(acac)(CO)₂* + Hacac (one of its paths)", "doubts": ["Some of these results are doubtful; see the notes after them."], "r²SCAN+rVV10": {"reaction_energy_with_the_by_product_in_the_gas_eV": 1.14, "the_same_with_the_product_settled_to_a_lower_form_which_the_rates_do_not_use_eV": 0.84}, "notes_on_the_results": {"doubts": ["Its rate has the by-product leave before the product takes its settled form. If the two go together, the reaction may last more readily than its rate says, by up to 2.6 decades in r²SCAN+rVV10 at 250 °C."]}}, {"equation": "Ru(acac)₂(CO)₂ → Ru(acac)₂(CO)* + CO", "r²SCAN+rVV10": {"reaction_energy_with_the_by_product_in_the_gas_eV": 0.68}}], "notes_on_the_results": {"doubts": ["D3's coefficients for Ru switch near these structures, by a step of about 0.10 eV for each such atom, so HSE06-D3(BJ)'s values are less sure."]}}}, "inhibitor_on_the_clean_surfaces": {"Ru(0001)": {"cell": "1.01 nm², 64 atoms before the gas, 3×3 k-points and 540 eV", "whole_molecule": {"held_by": "1 bond between its O and the face's Ru", "shortest_distances_Å": {"its O to the face's Ru": 2.15}, "its_most_stretched_bond": "O–H, by 4%", "bader_charge_of_the_bound_molecule_e": -0.04, "binding_energy_eV": {"r²SCAN+rVV10": -1.11, "rev-vdW-DF2": -0.92, "optB88-vdW": -0.95, "spread": "0.19 eV (17%)"}, "vibrations": "calculated", "desorption": {"log10_prefactor_per_second_at_250_C": 16.7, "log10_rate_constant_per_second": {"r²SCAN+rVV10": [4.2, 6.6, 8.2], "rev-vdW-DF2": [6.4, 8.4, 9.7], "optB88-vdW": [6.1, 8.1, 9.5], "spread": [2.2, 1.8, 1.5]}}}, "fastest_reaction_by_r²SCAN+rVV10_at_250_C": {"equation": "AcOH → OAc* + H*, by O–H scission", "doubts": ["Some of these results are doubtful; see the notes after them."], "sort": "scission of its O–H bond", "lengths_at_its_top_Å": {"O–H, parting": 1.25}, "bader_charge_of_the_gas's_atoms_at_its_end_e": -0.89, "vibrations": "calculated and estimated", "log10_prefactor_per_second_at_250_C": 12.8, "notes_on_the_results": {"doubts": ["Its reaction energy is that of a lower form of the product, to which no way was calculated."]}}, "other_reactions": [{"equation": "AcOH → C₂H₃O₂* + H*, by C–H scission", "doubts": ["Some of these results are doubtful; see the notes after them."], "notes_on_the_results": {"doubts": ["Its reaction energy is that of a lower form of the product, to which no way was calculated."]}}]}, "SiOCH": {"cell": "1.45 nm², 109 atoms before the gas, 1×1 k-points and 540 eV", "doubts": ["Some of these results are doubtful; see the notes after them."], "whole_molecule": {"held_by": "1 hydrogen bond between its O and the face's H and 1 hydrogen bond between its H and the face's O", "shortest_distances_Å": {"its O to the face's H": 1.76, "its H to the face's O": 1.98}, "bader_charge_of_the_bound_molecule_e": 0.01, "binding_energy_eV": {"r²SCAN+rVV10": -0.85, "rev-vdW-DF2": -0.79, "optB88-vdW": -0.95, "HSE06-D3(BJ)": -0.86, "ωB97M-V": -0.85, "spread": "0.16 eV (19%)"}, "vibrations": "calculated", "desorption": {"log10_prefactor_per_second_at_250_C": 17.1, "log10_rate_constant_per_second": {"r²SCAN+rVV10": [8.2, 9.9, 11.1], "rev-vdW-DF2": [8.9, 10.5, 11.5], "optB88-vdW": [7.0, 8.9, 10.2], "HSE06-D3(BJ)": [8.1, 9.9, 11.0], "ωB97M-V": [8.2, 9.9, 11.1], "spread": [1.9, 1.6, 1.3]}}}, "fastest_reaction_by_r²SCAN+rVV10_at_250_C": {"equation": "OH* + AcOH → OAc* + H₂O", "sort": "condensation of its O–H with the face's O–H group", "lengths_at_its_top_Å": {"O–H, parting": 1.18, "Si–O, parting": 1.8, "H–O, forming": 1.21, "Si–O, forming": 1.83}, "reaction_energy_with_the_by_product_in_the_gas_eV": {"r²SCAN+rVV10": 0.08, "rev-vdW-DF2": 0.09, "optB88-vdW": 0.02, "HSE06-D3(BJ)": 0.06, "ωB97M-V": 0.04, "spread": "0.07 eV"}, "desorption_barrier_of_the_by_product_eV": {"r²SCAN+rVV10": 0.4, "rev-vdW-DF2": 0.36, "optB88-vdW": 0.4, "HSE06-D3(BJ)": 0.39, "ωB97M-V": 0.37, "spread": "0.04 eV (10%)"}, "vibrations": "calculated", "log10_prefactor_per_second_at_250_C": 11.6}, "other_reactions": [{"equation": "AcOH → OAc* + H*, by O–H scission, opening one of the face's Si–O bonds", "notes_on_the_results": {"doubts": ["At 250 °C its product mostly falls back."]}}], "notes_on_the_results": {"doubts": ["The search for poses also met a reacted state (AcOH → C₂H₄O₂(CH₃)*, with what it took from the face in brackets) at about -1.0 eV in r²SCAN+rVV10, below the bound molecule and every product on the surface that is given. No path to it is given, so the molecule may be held more firmly than these values and rates suggest."]}}}, "inhibitor_layers": {"Ru(0001)": {"form": "a layer of C₂H₃O₂ from AcOH, held by O–Ru bonds (AcOH → C₂H₃O₂* + ½ H₂)", "molecules_in_the_cell": 12, "molecules_per_nm2": 7.6, "height_Å": 4.6, "bonds_to_the_face": {"O–Ru": {"for_each_molecule": 2.0, "mean_Å": 2.08}}, "share_of_the_face_hidden_from_above": 0.99, "widest_opening_from_above_Å": 0.4, "widest_opening_with_one_missing_Å": 2.1, "energy_of_adding_the_first_eV": {"r²SCAN+rVV10": -1.55, "rev-vdW-DF2": -1.35, "optB88-vdW": -1.44, "spread": "0.20 eV (13%)"}, "loss_by_heat": {"equation": "C₂H₃O₂* → C₂H₃O* + O*", "doubts": ["An acid's layer on a metal may also decompose by C–H scission, which wasn't searched, and so may go far sooner than this.", "Some of these results are doubtful; see the notes after them."], "reaction_energy_eV": {"r²SCAN+rVV10": 2.07, "rev-vdW-DF2": 2.01, "optB88-vdW": 2.04, "spread": "0.06 eV (3%)"}, "vibrations": "calculated and estimated", "log10_rate_of_crossing_its_top_per_molecule_per_second": {"r²SCAN+rVV10": [-19.1, -12.9, -8.7], "rev-vdW-DF2": [-18.3, -12.3, -8.2], "optB88-vdW": [-19.3, -13.0, -8.8], "spread": [1.0, 0.7, 0.6]}, "notes_on_the_results": {"doubts": ["By r²SCAN+rVV10 at 250 °C its product mostly falls back, so its rate of crossing is an upper limit on its decomposing by this path.", "In C₂H₃O₂* → C₂H₃O* + O* nothing was followed to the gas. Its products lie where the path ended, which may be far above their lowest places. So the molecule may decompose nearly as fast as it crosses that top."]}}, "loss_by_H₂": {"equation": "C₂H₃O₂* + H₂ → AcOH + H*", "doubts": ["Some of these results are doubtful; see the notes after them."], "reaction_energy_with_the_by_product_in_the_gas_eV": {"r²SCAN+rVV10": 1.78, "rev-vdW-DF2": 1.55, "optB88-vdW": 1.76, "spread": "0.23 eV (13%)"}, "vibrations": "calculated", "notes_on_the_results": {"doubts": ["This is of H₂'s binding. The face has rearranged under the bound molecule, in that 1 of its Ru–O bonds parted. The binding includes that, and no barrier to it was searched for."]}}}, "SiOCH": {"form": "a layer of C₂H₃O₂ from AcOH, held by O–Si bonds, in place of some of the face's OH (AcOH + OH* → C₂H₃O₂* + H₂O)", "doubts": ["Some of these results are doubtful; see the notes after them."], "molecules_in_the_cell": 1, "molecules_per_nm2": 0.7, "height_Å": 2.2, "bonds_to_the_face": {"O–Si": {"for_each_molecule": 1.0, "mean_Å": 1.66}}, "share_of_the_face_hidden_from_above": 0.12, "widest_opening_from_above_Å": 12.2, "face's_protons_left_in_the_cell": {"O–H": 1}, "energy_of_adding_the_first_eV": {"r²SCAN+rVV10": 0.01, "rev-vdW-DF2": 0.06, "optB88-vdW": -0.03, "HSE06-D3(BJ)": 0.01, "ωB97M-V": -0.04, "spread": "0.10 eV"}, "loss_by_H₂": {"equation": "C₂H₃O₂* + H₂ → AcOH + H*", "reaction_energy_with_the_by_product_in_the_gas_eV": {"r²SCAN+rVV10": 1.08, "rev-vdW-DF2": 0.92, "optB88-vdW": 1.07, "HSE06-D3(BJ)": 0.93, "ωB97M-V": 1.06, "spread": "0.16 eV (15%)"}, "vibrations": "calculated"}, "notes_on_the_results": {"doubts": ["The layer that we call full hides 12% of the face, not counting the face's own groups, and has an opening 12.2 Å wide. Molecules in another form might fill that."]}}}, "precursor_on_a_full_layer": {"Ru(0001)": {"cell": "1.57 nm², with 184 atoms in the slab and its layer, 2×2 k-points and a cutoff of 540 eV", "not_searched": ["The clean face's reaction Ru(acac)₂(CO)₂ → C₁₂H₁₃O₆Ru* + H*, by C–H scission wasn't searched here."], "whole_molecule": {"held_by": "no bond or hydrogen bond, going by distances", "shortest_distances_Å": {"its H to an inhibitor's H": 2.18}, "height_of_its_Ru_above_the_undisturbed_layer's_highest_heavy_atom_Å": 4.5, "bader_charge_of_the_bound_molecule_e": -0.01, "binding_energy_eV": {"r²SCAN+rVV10": -0.55, "rev-vdW-DF2": -0.43, "optB88-vdW": -0.71, "spread": "0.28 eV (51%)"}, "vibrations": "estimated", "desorption": {"log10_rate_constant_per_second": {"r²SCAN+rVV10": ["at once", "at once", "at once"], "rev-vdW-DF2": ["at once", "at once", "at once"], "optB88-vdW": [11.6, 13.0, "at once"]}}}}, "SiOCH": {"cell": "1.45 nm², with 114 atoms in the slab and its layer, 1×1 k-points and a cutoff of 540 eV", "doubts": ["Some of these results are doubtful; see the notes after them."], "whole_molecule": {"held_by": "no bond or hydrogen bond, going by distances", "shortest_distances_Å": {"its H to the face's O": 2.61}, "height_of_its_Ru_above_the_undisturbed_layer's_highest_heavy_atom_Å": 1.6, "bader_charge_of_the_bound_molecule_e": 0.01, "binding_energy_eV": {"r²SCAN+rVV10": -0.95, "rev-vdW-DF2": -0.88, "optB88-vdW": -1.29, "HSE06-D3(BJ)": -1.07, "ωB97M-V": -1.04, "spread": "0.41 eV (43%)"}, "vibrations": "estimated", "desorption": {"log10_prefactor_per_second_at_250_C": 18.7, "log10_rate_constant_per_second": {"r²SCAN+rVV10": [8.7, 10.6, 11.9], "rev-vdW-DF2": [9.5, 11.3, 12.5], "optB88-vdW": [4.7, 7.4, 9.2], "HSE06-D3(BJ)": [7.3, 9.5, 10.9], "ωB97M-V": [7.6, 9.7, 11.2], "spread": [4.8, 3.9, 3.3]}}}, "other_reactions": [{"equation": "Ru(acac)₂(CO)₂ → Ru(acac)₂(CO)* + CO", "r²SCAN+rVV10": {"reaction_energy_with_the_by_product_in_the_gas_eV": 1.22}}, {"equation": "[C₂H₃O₂]* + Ru(acac)₂(CO)₂ → [C₂H₃O₂]Ru(acac)₂(CO)* + CO, where the inhibitor's group is in square brackets", "r²SCAN+rVV10": {"reaction_energy_with_the_by_product_in_the_gas_eV": 1.04}}], "notes_on_the_results": {"doubts": ["The bound precursor comes within 2.9 Å of its periodic image, so its energy includes that contact.", "D3's coefficients for Ru switch near these structures, by a step of about 0.10 eV for each such atom, so HSE06-D3(BJ)'s values are less sure."]}}}, "precursor_on_a_layer_with_one_molecule_missing": {"Ru(0001)": {"cell": "1.57 nm², with 177 atoms in the slab and its layer, 2×2 k-points and a cutoff of 540 eV", "not_searched": ["The clean face's reaction Ru(acac)₂(CO)₂ → C₁₂H₁₃O₆Ru* + H*, by C–H scission wasn't searched here."], "whole_molecule": {"held_by": "no bond or hydrogen bond, going by distances", "shortest_distances_Å": {"its H to an inhibitor's O": 2.12}, "height_of_its_Ru_above_the_undisturbed_layer's_highest_heavy_atom_Å": 3.4, "bader_charge_of_the_bound_molecule_e": -0.01, "binding_energy_eV": {"r²SCAN+rVV10": -0.95, "rev-vdW-DF2": -0.75, "optB88-vdW": -1.1, "spread": "0.35 eV (37%)"}, "vibrations": "estimated", "desorption": {"log10_prefactor_per_second_at_250_C": 18.7, "log10_rate_constant_per_second": {"r²SCAN+rVV10": [8.7, 10.7, 11.9], "rev-vdW-DF2": [11.0, 12.5, "at once"], "optB88-vdW": [7.0, 9.2, 10.7], "spread": [4.0, 3.3, null]}}}}, "SiOCH": "The cell holds one molecule, so this is the clean surface."}, "comparison": {"about": "These are calculated steps on ideal slabs, and no forecast of whether or where a film grows, even where the methods agree. A rule that we built on such steps called 22 of 50 published cases of selective deposition rightly (44%), where always saying “no selectivity” gets 25. What follows comes from the same states as the rates above. The precursor's uptake is how often an empty site gains it for at least a second. Where the bound molecule stays that long, every collision is assumed to count, less any that a calculated saddle before that state turns back. Otherwise it's the collisions times the chance of its likeliest reaction that leaves its central atom there. It has a range where a product can fall back or carry that atom off, or where the whole molecule, if it ignored its neighbours, would fill most sites but leaves within a second, as the further step that uses that state up takes a second or no time. Where r²SCAN+rVV10 has a by-product leave within that second, its calculated exit is the further step, and gives no range. By our own criterion the inhibitor stays where a lone molecule takes the layer's form within 100 s at 100 Pa, and then can't return to the gas within a second. A form that loses an H to a metal, or an acidic one to a bare metallic nitride's N or a metal's adsorbed O (whose hop to the metal is assumed), stays instead unless it's over 0.2 eV uphill in free energy, with that H adsorbed or gone as H₂ at 0.1 Pa, and always where we lack the H's energy. The layer is then taken to be complete, unless heat removes one of its molecules, or takes one over the top of a scission on a metal (other than a β hydrogen's), within a second, which may only thin it, and the precursor then has no rate. Nor has it where a form that wouldn't last crosses such a top, or loses one of two fragments other than H, sooner than it returns to the gas. Otherwise, where no form stays the surface is taken to be clean, though a few molecules may still break there, and where only another form does, whose layer wasn't calculated, the precursor has no rate. A layer is full by our own cut-off on what a further molecule gains, and a missing molecule's site is as it was before the inhibitor came. Further bonds, cross-links and reactions of a molecule's leftover ligands are left out, and only a few sorts of loss were searched. A form that has given off a by-product is assumed not to return, though on a hydroxylated oxide it might, by taking a neighbouring OH's proton.", "the_inhibitor's_fate": {"Ru(0001)": {"note": "These leave out a possible way of decomposing, which wasn't searched.", "r²SCAN+rVV10": ["stays", "stays", "stays"], "rev-vdW-DF2": ["stays", "stays", "stays"], "optB88-vdW": ["stays", "stays", "stays"]}, "SiOCH": {"note": "These leave out its decomposition, which has no calculated rate.", "r²SCAN+rVV10": ["stays", "stays", "stays"], "rev-vdW-DF2": ["stays", "stays", "stays"], "optB88-vdW": ["stays", "stays", "stays"], "HSE06-D3(BJ)": ["stays", "stays", "stays"], "ωB97M-V": ["stays", "stays", "stays"]}}, "log10_of_the_precursor's_uptake_on_Ru(0001)_over_that_on_SiOCH": {"without the inhibitor": {"r²SCAN+rVV10": ["10.5 to 12.1", 10.6, 10.0], "rev-vdW-DF2": [12.4, 11.4, 10.7], "optB88-vdW": ["6.4 to 9.2", 7.9, 7.4], "spread": [6.0, 3.5, 3.3]}}, "at_250_C": {"the inhibitor": "By r²SCAN+rVV10, on Ru(0001) the inhibitor stays, and on SiOCH it stays. On Ru(0001) the layer may decompose far sooner than calculated, by a scission that wasn't searched. On SiOCH the layer that we call full hides only 12% of the face, not counting any groups of the face's own. On SiOCH no rate is given for the layer's loss by heat. The film's own surface is like Ru(0001), so in this model further doses of the inhibitor would fare on the film as they do there.", "without the inhibitor": "By r²SCAN+rVV10, on Ru(0001) the precursor binds by 4.3 eV and stays, and is assumed to be taken up at every collision, which is an upper limit, as any barrier on its way in is left out. On Ru(0001) its bound state already has a bond far longer than in the gas, and so is partly reacted. On SiOCH the precursor is taken up by reacting (O–H* + Ru(acac)₂(CO)₂ → O–Ru(acac)(CO)₂* + Hacac (one of its paths)), at about 10^-7 s⁻¹. Its calculated uptake is at least tenfold faster on Ru(0001) by all 3 methods."}}, "run_times": {"about": "Measured hours of all the calculations that this pair draws on, most of which other records share. A card is a GPU.", "programs": ["dft", "dft", "PET-MAD-S 1.6.0", "dft-python", "simple-dftd3 1.7"], "r²SCAN+rVV10": {"core_hours": 3268.5, "card_hours": 0.59}, "rev-vdW-DF2": {"core_hours": 363.6}, "optB88-vdW": {"core_hours": 458.81}, "HSE06-D3(BJ)": {"core_hours": 67.01, "card_hours": 0.09}, "ωB97M-V": {"core_hours": 244.04, "card_hours": 0.18}, "searches, and other runs": {"core_hours": 1031.97, "card_hours": 0.3}}}